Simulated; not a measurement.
{"material": "NbCr₂ on Ga₂AsSb(001)", "family": "metallic compounds on III–V and II–VI semiconductors", "design": {"semiconductor": "Ga2AsSb", "face": "(001)", "contact": "NbCr2"}, "name": "NbCr₂ on Ga₂AsSb(001)", "semiconductor": "Ga2AsSb", "semiconductor_face": "(001)", "contact": "NbCr2", "contact_structure": "relaxed from COD 1524739", "contact_space_group": "Fd-3m", "spin": "none, so any magnetic order is left out", "terminating_element": null, "segregated_element": null, "method": "Periodic cells of alternating semiconductor and contact, each with two interfaces and its own orientation of the contact, which takes the strain. The learned potential PET-MAD chose each cell's endings and arrangement. Our DFT code then relaxed all but the semiconductor's middle in r²SCAN (PAW, 480 eV). A barrier joins r²SCAN's Fermi level to the bulk's HSE06 band edges through the electrostatic potential in that middle, with spin–orbit coupling in the valence edge. It and the interface energy are means of the cell's two interfaces. The interface energy is against the bulk semiconductor and the strained contact, whose strain energy is the learned potential's, at the chemical potentials given, which are in the middle of any range that is left free, and against the pure element for any added atoms. That with no reservoir has each cell at the potentials that favour it least, of those that the two crystals allow with the difference between the two mixed elements held as given. A relaxation has settled once its forces are under 0.12 eV/Å and the next step promises under 0.03 eV, or once they are under 0.35 eV/Å and two steps have gained under 0.03 eV.", "check_against_measurements": {"summary": "This method failed its comparison with measurements on such contacts. Against 47 published barriers of cleanly laid contacts on III–V crystals, nearly all pure metals and two on an antimony-covered face, it was 0.30 eV off (root mean square), and 0.19 eV too low on average. The difference between two contacts on one crystal was 0.22 eV off, which is worse than the 0.17 eV of predicting none, though the difference between two semiconductors under one metal did beat that. These compounds, the ordered alloys and interface energies are unchecked. So these values are this method's, and aren't known to be a real contact's.", "properties": {}}, "notes": ["arsenic's chemical potential is against its layers as r²SCAN relaxed them, which lie much further apart than in grey arsenic", "every interface is clean and at 0 K; the search lets the outer 3 to 4 Å of each crystal mix, which for a reactive metal can take up most or all of the contact, as that may be only 11 Å thick", "the search is short and can miss the lowest arrangement, and the barriers have no image lowering or band bending", "the k-mesh is shifted to leave out the zone's centre, so states at a band's very edge aren't sampled; a negative barrier means that the Fermi level lies in the band, and its size is rough", "VASP supplied the band edges' small steps from the k-mesh to the true extrema, and the spin–orbit shift", "the two mixed elements' chemical potentials differ as the energies of formation of GaAs and GaSb do, or as nearly as the contact allows", "Ga₂AsSb is an ordered crystal, which stands for the alloy with equal parts", "a parent compound's calculated gap is 0.2 to 0.4 eV too narrow, so this crystal's is probably narrower than the real alloy's"], "caution": "Some of these results are doubtful; see the notes after them.", "electron_barrier_eV": 0.2, "hole_barrier_eV": 0.21, "hse06_band_gap_eV": 0.41, "interface_energy_J_per_m2": 0.66, "interface_energy_with_no_reservoir_J_per_m2": 0.74, "values_are": "means over the cells", "cells_without_a_result": 0, "barrier_standard_error_eV": 0.1, "barrier_standard_error_is": "from the 0.14 eV by which such a contact's cells usually scatter", "chemical_potentials_against_the_elements_eV": {"Ga": -0.2, "As": -0.63, "Sb": -0.2, "Nb": -0.04, "Cr": -0.02}, "cells": [{"contact_face": "(111)", "contact_strains_percent": [2.5, -1.4], "area_angstrom2": 104.6, "formula": "As29Cr59Ga51Nb37Sb24", "electron_barrier_eV": 0.17, "hole_barrier_eV": 0.24, "interface_energy_J_per_m2": 0.66, "depth_of_the_deepest_atom_whose_bonding_differs_from_the_bulks_angstrom": 4.6, "k_mesh": [4, 2, 1], "largest_force_eV_per_angstrom": 0.105, "relaxation_settled": true, "thickest_mixed_layer_angstrom": 2.6, "contact_atoms": 96, "contact_atoms_over_3.6_angstrom_from_the_semiconductors": 56, "structure_from_the_learned_potential": {"lattice_angstrom": [[-8.351, 0.0, 0.0], [-4.176, -12.527, 0.0], [-0.362, -2.753, 37.448]], "species": ["Nb", "Nb", "Nb", "Nb", "Nb", "Ga", "Cr", "Cr", "Cr", "Cr", "Cr", "Cr", "Cr", "Cr", "Cr", "Cr", "Cr", "Cr", "Cr", "Cr", "Nb", "Nb", "Nb", "Nb", "Nb", "As", "As", "As", "As", "As", "Ga", "Ga", "Ga", "Ga", "Nb", "Ga", "Sb", "Sb", "Sb", "Sb", "Sb", "Sb", "Ga", "Ga", "Ga", "Ga", "Ga", "Ga", "As", "As", "As", "As", "As", "As", "Ga", "Ga", "Ga", "Ga", "Ga", "Ga", "Sb", "Sb", "Sb", "Sb", "Sb", "Sb", "Ga", "Ga", "Ga", "Ga", "Ga", "Ga", "As", "As", "As", "As", "As", "As", "Ga", "Ga", "Ga", "Ga", "Ga", "Ga", "Sb", "Sb", "Sb", "Sb", "Sb", "Sb", "Ga", "Ga", "Ga", "Ga", "Ga", "Ga", "As", "As", "As", "As", "As", "As", "Ga", "Ga", "Ga", "Ga", "Ga", "Ga", "Sb", "Sb", "Sb", "Sb", "Sb", "Sb", "Ga", "Ga", "Ga", "Ga", "Ga", "Nb", "Ga", "Ga", "Ga", "Ga", "As", "As", "As", "As", "As", "As", "Nb", "Nb", "Nb", "Nb", "Nb", "Cr", "Cr", "Cr", "Cr", "Cr", "Nb", "Nb", "Nb", "Nb", "Nb", "Cr", "Cr", "Cr", "Cr", "Cr", "Cr", "Cr", "Cr", "Cr", "Cr", "Cr", "Cr", "Cr", "Cr", "Cr", "Nb", "Nb", "Nb", "Nb", "Nb", "Cr", "Cr", "Cr", "Cr", "Cr", "Nb", "Nb", "Nb", "Nb", "Nb", "Cr", "Cr", "Cr", "Cr", "Cr", "Cr", "Cr", "Cr", "Cr", "Cr", "Cr", "Cr", "Cr", "Cr", "Cr", "Nb", "Nb", "Nb", "Nb", "Nb", "Cr", "Cr", "Cr", "Cr", "Cr"], "cartesian_positions_angstrom": [[-3.792, -0.048, -16.302], [-7.982, -2.51, -16.256], [-7.943, -7.521, -16.25], [-3.754, -10.045, -16.267], [-3.799, -5.052, -16.23], [-3.837, -7.56, -14.957], [-5.945, -8.872, -14.888], [-5.858, -11.312, -14.879], [-5.895, -3.73, -14.823], [-9.956, -8.822, -14.827], [-1.792, -3.734, -14.8], [-9.989, -11.256, -14.806], [-8.08, -5.002, -14.772], [-5.877, -1.302, -14.782], [-7.947, -0.004, -14.781], [-1.762, -1.3, -14.785], [-7.959, -10.047, -14.773], [-10.028, -6.275, -14.732], [-3.857, -2.557, -14.736], [-5.961, -6.299, -14.677], [-3.809, -0.03, -13.362], [-7.949, -7.472, -13.219], [-3.714, -10.123, -13.224], [-3.914, -5.209, -13.22], [-8.033, -2.413, -13.218], [-5.345, -12.489, -12.774], [-6.66, -4.836, -12.727], [-5.353, -7.835, -12.736], [-10.624, -12.489, -12.704], [-10.629, -7.817, -12.701], [-9.526, -4.79, -12.675], [-9.212, -10.04, -12.614], [-5.282, -2.562, -12.598], [-2.461, -2.542, -12.56], [-6.495, -10.143, -12.358], [-2.165, -6.115, -10.828], [-8.273, -2.17, -10.429], [-4.295, -10.345, -10.385], [-3.992, -2.105, -10.345], [-8.007, -6.424, -10.221], [-4.639, -6.123, -10.159], [-8.175, -10.415, -10.167], [-4.209, -12.525, -8.864], [-8.232, -4.18, -8.741], [-4.237, -8.342, -8.695], [-4.22, -0.016, -8.658], [-4.122, -4.126, -8.576], [-8.386, -8.366, -8.511], [-10.508, -8.342, -7.271], [-1.993, -4.178, -7.309], [-6.266, -8.365, -7.218], [-6.229, -4.115, -7.245], [-10.504, -12.536, -7.356], [-6.255, -12.546, -7.348], [-10.452, -10.449, -5.928], [-10.439, -6.253, -5.91], [-6.257, -10.477, -5.906], [-6.26, -6.243, -5.896], [-6.275, -2.041, -5.898], [-2.074, -2.086, -5.927], [-8.351, -10.439, -4.326], [-8.351, -6.264, -4.326], [-4.176, -10.439, -4.326], [-4.176, -6.264, -4.326], [-4.176, -2.088, -4.326], [-8.351, -2.088, -4.326], [-8.351, -8.351, -2.748], [-8.351, -4.176, -2.748], [-4.176, -8.351, -2.748], [-4.176, -4.176, -2.748], [-8.351, -12.527, -2.748], [0.0, 0.0, -2.748], [-10.439, -8.351, -1.374], [-2.088, -4.176, -1.374], [-6.264, -8.351, -1.374], [-6.264, -4.176, -1.374], [-10.439, -12.527, -1.374], [-6.264, -12.527, -1.374], [-10.439, -10.439, 0.0], [-10.439, -6.264, 0.0], [-6.264, -10.439, 0.0], [-6.264, -6.264, 0.0], [-6.264, -2.088, 0.0], [-2.088, -2.088, 0.0], [-8.351, -10.439, 1.579], [-8.351, -6.264, 1.579], [-4.176, -10.439, 1.579], [-4.176, -6.264, 1.579], [-4.176, -2.088, 1.579], [-8.351, -2.088, 1.579], [-8.351, -8.351, 3.158], [-8.351, -4.176, 3.158], [-4.176, -8.351, 3.158], [-4.176, -4.176, 3.158], [-8.351, -12.527, 3.158], [0.0, 0.0, 3.158], [-10.439, -8.351, 4.531], [-2.088, -4.176, 4.531], [-6.264, -8.351, 4.531], [-6.264, -4.176, 4.531], [-10.439, -12.527, 4.531], [-6.264, -12.527, 4.531], [-10.55, -10.448, 5.917], [-10.389, -6.25, 5.969], [-6.19, -10.452, 5.912], [-6.32, -6.252, 5.963], [-6.246, -2.08, 5.881], [-2.097, -2.078, 5.882], [-8.37, -11.241, 7.224], [-4.171, -1.732, 7.429], [-8.346, -2.163, 7.474], [-4.184, -5.954, 7.495], [-8.349, -6.496, 7.634], [-4.2, -10.351, 7.675], [-8.311, -4.264, 9.094], [-4.121, -7.96, 9.258], [-8.311, -0.236, 9.29], [-4.154, -3.828, 9.188], [-8.287, -10.419, 9.61], [-8.334, -7.785, 10.306], [-4.094, -10.731, 10.872], [-2.036, -3.891, 10.581], [-6.274, -3.851, 10.601], [-8.262, -12.551, 10.913], [-6.308, -1.299, 10.87], [-2.158, -6.426, 10.778], [-10.361, -9.417, 10.849], [-6.141, -6.465, 10.826], [-1.941, -1.28, 10.894], [-6.254, -9.326, 10.891], [-8.302, -5.217, 12.044], [-4.101, -7.813, 12.11], [-4.123, -2.772, 12.17], [-8.305, -0.346, 12.395], [-8.302, -10.315, 12.387], [-9.693, -7.828, 12.624], [-5.458, -5.17, 12.714], [-1.338, -2.804, 12.777], [-5.509, -10.381, 12.913], [-9.684, -12.771, 12.946], [-2.735, -5.256, 13.116], [-6.92, -7.778, 13.118], [-6.918, -2.783, 13.176], [-11.087, -10.325, 13.291], [-6.93, -12.802, 13.318], [-8.993, -6.531, 14.597], [-6.911, -5.295, 14.616], [-2.717, -7.775, 14.633], [-8.984, -4.063, 14.648], [-4.798, -6.541, 14.639], [-4.813, -4.031, 14.655], [-2.738, -2.787, 14.679], [-4.805, -9.007, 14.7], [-4.826, -1.553, 14.727], [-9.002, -8.999, 14.724], [-0.651, -1.557, 14.765], [-6.917, -10.269, 14.77], [-4.835, -11.561, 14.795], [-11.101, -12.812, 14.791], [-9.005, -11.519, 14.812], [-2.729, -5.288, 16.132], [-6.909, -2.805, 16.17], [-6.918, -12.805, 16.233], [-11.092, -10.273, 16.215], [-6.904, -7.763, 16.141], [-8.306, -10.277, 16.722], [-4.128, -7.774, 16.664], [-8.304, -5.285, 16.626], [-4.129, -2.797, 16.667], [-12.482, -12.805, 16.723], [-9.701, -7.766, 17.171], [-5.528, -5.294, 17.156], [-1.348, -2.801, 17.181], [-9.701, -12.81, 17.216], [-5.525, -10.27, 17.204], [-7.61, -9.004, 18.688], [-3.446, -6.54, 18.668], [-7.611, -4.048, 18.666], [-3.431, -1.552, 18.677], [-11.777, -11.538, 18.684], [-7.603, -11.539, 18.696], [-3.433, -9.011, 18.675], [-7.621, -6.519, 18.666], [-3.436, -4.054, 18.657], [-7.604, -1.543, 18.686], [-9.679, -10.276, 18.677], [-5.535, -7.77, 18.677], [-9.692, -5.288, 18.65], [-5.528, -2.798, 18.665], [-5.502, -12.807, 18.674], [-9.705, -7.767, 20.185], [-5.532, -5.294, 20.17], [-1.336, -2.788, 20.167], [-9.684, -12.81, 20.167], [-5.545, -10.279, 20.14], [-6.926, -12.815, 20.605], [-11.014, -10.284, 20.617], [-6.94, -7.776, 20.69], [-2.769, -5.293, 20.641], [-6.923, -2.782, 20.661]]}, "structure_relaxed_in_r2scan": {"lattice_angstrom": [[-8.351, 0.0, 0.0], [-4.176, -12.527, 0.0], [-0.412, -2.726, 37.399]], "species": ["Nb", "Nb", "Nb", "Nb", "Nb", "Ga", "Cr", "Cr", "Cr", "Cr", "Cr", "Cr", "Cr", "Cr", "Cr", "Cr", "Cr", "Cr", "Cr", "Cr", "Nb", "Nb", "Nb", "Nb", "Nb", "As", "As", "As", "As", "As", "Ga", "Ga", "Ga", "Ga", "Nb", "Ga", "Sb", "Sb", "Sb", "Sb", "Sb", "Sb", "Ga", "Ga", "Ga", "Ga", "Ga", "Ga", "As", "As", "As", "As", "As", "As", "Ga", "Ga", "Ga", "Ga", "Ga", "Ga", "Sb", "Sb", "Sb", "Sb", "Sb", "Sb", "Ga", "Ga", "Ga", "Ga", "Ga", "Ga", "As", "As", "As", "As", "As", "As", "Ga", "Ga", "Ga", "Ga", "Ga", "Ga", "Sb", "Sb", "Sb", "Sb", "Sb", "Sb", "Ga", "Ga", "Ga", "Ga", "Ga", "Ga", "As", "As", "As", "As", "As", "As", "Ga", "Ga", "Ga", "Ga", "Ga", "Ga", "Sb", "Sb", "Sb", "Sb", "Sb", "Sb", "Ga", "Ga", "Ga", "Ga", "Ga", "Nb", "Ga", "Ga", "Ga", "Ga", "As", "As", "As", "As", "As", "As", "Nb", "Nb", "Nb", "Nb", "Nb", "Cr", "Cr", "Cr", "Cr", "Cr", "Nb", "Nb", "Nb", "Nb", "Nb", "Cr", "Cr", "Cr", "Cr", "Cr", "Cr", "Cr", "Cr", "Cr", "Cr", "Cr", "Cr", "Cr", "Cr", "Cr", "Nb", "Nb", "Nb", "Nb", "Nb", "Cr", "Cr", "Cr", "Cr", "Cr", "Nb", "Nb", "Nb", "Nb", "Nb", "Cr", "Cr", "Cr", "Cr", "Cr", "Cr", "Cr", "Cr", "Cr", "Cr", "Cr", "Cr", "Cr", "Cr", "Cr", "Nb", "Nb", "Nb", "Nb", "Nb", "Cr", "Cr", "Cr", "Cr", "Cr"], "cartesian_positions_angstrom": [[-3.783, -0.065, -16.285], [-7.968, -2.532, -16.215], [-7.939, -7.564, -16.231], [-3.75, -10.059, -16.27], [-3.792, -5.106, -16.218], [-3.84, -7.596, -14.924], [-5.953, -8.93, -14.88], [-5.857, -11.347, -14.851], [-5.871, -3.733, -14.786], [-9.971, -8.857, -14.816], [-1.741, -3.767, -14.78], [-10.001, -11.296, -14.778], [-8.022, -5.049, -14.777], [-5.89, -1.31, -14.753], [-7.945, -0.029, -14.789], [-1.734, -1.312, -14.752], [-7.95, -10.081, -14.728], [-10.046, -6.249, -14.732], [-3.826, -2.582, -14.724], [-5.955, -6.259, -14.713], [-3.768, -0.057, -13.362], [-7.921, -7.513, -13.225], [-3.739, -10.105, -13.28], [-3.859, -5.183, -13.217], [-8.016, -2.439, -13.221], [-5.311, -12.474, -12.736], [-6.665, -4.807, -12.705], [-5.343, -7.788, -12.765], [-10.633, -12.491, -12.672], [-10.593, -7.755, -12.718], [-9.442, -4.842, -12.649], [-9.243, -10.067, -12.57], [-5.221, -2.552, -12.567], [-2.45, -2.62, -12.535], [-6.464, -10.102, -12.303], [-2.247, -6.081, -10.787], [-8.239, -2.172, -10.451], [-4.276, -10.313, -10.403], [-3.939, -2.084, -10.333], [-8.054, -6.449, -10.235], [-4.746, -6.107, -10.163], [-8.24, -10.417, -10.163], [-4.214, -12.501, -8.896], [-8.242, -4.196, -8.748], [-4.233, -8.318, -8.714], [-4.228, -0.015, -8.676], [-4.13, -4.112, -8.59], [-8.402, -8.398, -8.511], [-10.519, -8.335, -7.26], [-2.002, -4.18, -7.308], [-6.265, -8.364, -7.226], [-6.239, -4.113, -7.24], [-10.517, -12.538, -7.356], [-6.254, -12.535, -7.36], [-10.455, -10.457, -5.93], [-10.44, -6.249, -5.904], [-6.256, -10.479, -5.909], [-6.259, -6.246, -5.9], [-6.28, -2.037, -5.898], [-2.071, -2.078, -5.934], [-8.351, -10.439, -4.326], [-8.351, -6.264, -4.326], [-4.176, -10.439, -4.326], [-4.176, -6.264, -4.326], [-4.176, -2.088, -4.326], [-8.351, -2.088, -4.326], [-8.351, -8.351, -2.748], [-8.351, -4.176, -2.748], [-4.176, -8.351, -2.748], [-4.176, -4.176, -2.748], [-8.351, -12.527, -2.748], [0.0, 0.0, -2.748], [-10.439, -8.351, -1.374], [-2.088, -4.176, -1.374], [-6.264, -8.351, -1.374], [-6.264, -4.176, -1.374], [-10.439, -12.527, -1.374], [-6.264, -12.527, -1.374], [-10.439, -10.439, 0.0], [-10.439, -6.264, 0.0], [-6.264, -10.439, 0.0], [-6.264, -6.264, 0.0], [-6.264, -2.088, 0.0], [-2.088, -2.088, 0.0], [-8.351, -10.439, 1.579], [-8.351, -6.264, 1.579], [-4.176, -10.439, 1.579], [-4.176, -6.264, 1.579], [-4.176, -2.088, 1.579], [-8.351, -2.088, 1.579], [-8.351, -8.351, 3.158], [-8.351, -4.176, 3.158], [-4.176, -8.351, 3.158], [-4.176, -4.176, 3.158], [-8.351, -12.527, 3.158], [0.0, 0.0, 3.158], [-10.439, -8.351, 4.531], [-2.088, -4.176, 4.531], [-6.264, -8.351, 4.531], [-6.264, -4.176, 4.531], [-10.439, -12.527, 4.531], [-6.264, -12.527, 4.531], [-10.538, -10.454, 5.922], [-10.398, -6.245, 5.975], [-6.165, -10.455, 5.921], [-6.302, -6.25, 5.976], [-6.252, -2.078, 5.896], [-2.099, -2.078, 5.9], [-8.349, -11.23, 7.216], [-4.178, -1.707, 7.448], [-8.348, -2.171, 7.517], [-4.173, -5.915, 7.527], [-8.35, -6.516, 7.616], [-4.172, -10.329, 7.7], [-8.303, -4.299, 9.142], [-4.096, -7.92, 9.261], [-8.294, -0.235, 9.322], [-4.132, -3.796, 9.263], [-8.304, -10.376, 9.591], [-8.308, -7.765, 10.254], [-4.104, -10.704, 10.848], [-1.998, -3.896, 10.577], [-6.285, -3.837, 10.604], [-8.279, -12.54, 10.894], [-6.28, -1.3, 10.799], [-2.143, -6.426, 10.785], [-10.347, -9.396, 10.844], [-6.105, -6.485, 10.82], [-1.965, -1.26, 10.848], [-6.24, -9.28, 10.842], [-8.268, -5.199, 12.091], [-4.08, -7.814, 12.104], [-4.099, -2.79, 12.171], [-8.279, -0.342, 12.323], [-8.264, -10.282, 12.371], [-9.648, -7.822, 12.616], [-5.393, -5.16, 12.682], [-1.291, -2.748, 12.748], [-5.539, -10.371, 12.885], [-9.678, -12.827, 12.957], [-2.681, -5.277, 13.135], [-6.868, -7.742, 13.132], [-6.892, -2.77, 13.191], [-11.064, -10.344, 13.27], [-6.899, -12.812, 13.294], [-8.975, -6.534, 14.625], [-6.886, -5.29, 14.623], [-2.694, -7.777, 14.611], [-8.976, -4.065, 14.64], [-4.781, -6.525, 14.626], [-4.812, -4.041, 14.623], [-2.73, -2.802, 14.657], [-4.805, -9.02, 14.671], [-4.827, -1.536, 14.703], [-8.997, -8.985, 14.698], [-0.663, -1.565, 14.718], [-6.907, -10.266, 14.735], [-4.841, -11.57, 14.716], [-11.098, -12.809, 14.736], [-8.996, -11.505, 14.755], [-2.73, -5.293, 16.12], [-6.919, -2.796, 16.147], [-6.937, -12.8, 16.193], [-11.108, -10.288, 16.181], [-6.898, -7.766, 16.122], [-8.311, -10.278, 16.682], [-4.128, -7.779, 16.611], [-8.309, -5.285, 16.619], [-4.136, -2.802, 16.635], [-12.494, -12.804, 16.663], [-9.712, -7.778, 17.161], [-5.534, -5.288, 17.139], [-1.362, -2.795, 17.15], [-9.714, -12.799, 17.181], [-5.531, -10.272, 17.165], [-7.631, -9.014, 18.661], [-3.463, -6.533, 18.652], [-7.629, -4.05, 18.646], [-3.452, -1.552, 18.653], [-11.8, -11.534, 18.65], [-7.615, -11.55, 18.663], [-3.456, -9.014, 18.649], [-7.633, -6.527, 18.661], [-3.459, -4.056, 18.64], [-7.633, -1.538, 18.649], [-9.696, -10.282, 18.636], [-5.546, -7.768, 18.646], [-9.715, -5.296, 18.639], [-5.56, -2.789, 18.644], [-5.538, -12.81, 18.637], [-9.741, -7.778, 20.161], [-5.565, -5.288, 20.155], [-1.381, -2.791, 20.131], [-9.727, -12.804, 20.143], [-5.586, -10.287, 20.108], [-6.965, -12.819, 20.601], [-11.061, -10.289, 20.584], [-6.965, -7.772, 20.651], [-2.804, -5.292, 20.635], [-6.962, -2.764, 20.626]]}}, {"contact_face": "(110)", "contact_strains_percent": [4.6, -1.4], "area_angstrom2": 104.6, "formula": "As31Cr65Ga49Nb37Sb24", "electron_barrier_eV": 0.22, "hole_barrier_eV": 0.19, "interface_energy_J_per_m2": 0.67, "rough_electron_barriers_at_the_semiconductors_upper_and_lower_faces_from_the_field_in_its_middle_eV": [0.32, 0.12], "k_mesh": [4, 2, 1], "largest_force_eV_per_angstrom": 0.093, "relaxation_settled": true, "thickest_mixed_layer_angstrom": 0.0, "contact_atoms": 102, "contact_atoms_over_3.6_angstrom_from_the_semiconductors": 66, "structure_from_the_learned_potential": {"lattice_angstrom": [[8.351, 0.0, 0.0], [0.0, 12.527, 0.0], [-0.779, -2.199, 38.445]], "species": ["Cr", "Nb", "Nb", "Cr", "Cr", "Cr", "Cr", "Cr", "Nb", "Nb", "Nb", "Nb", "Cr", "Cr", "Cr", "Cr", "Cr", "Cr", "Cr", "Nb", "Nb", "Nb", "Nb", "Nb", "Nb", "Cr", "Cr", "Cr", "Cr", "Nb", "As", "As", "As", "As", "As", "As", "Ga", "Ga", "Ga", "Ga", "Ga", "Ga", "Sb", "Sb", "Sb", "Sb", "Sb", "Sb", "Ga", "Ga", "Ga", "Ga", "Ga", "Ga", "As", "As", "As", "As", "As", "As", "Ga", "Ga", "Ga", "Ga", "Ga", "Ga", "Sb", "Sb", "Sb", "Sb", "Sb", "Sb", "Ga", "Ga", "Ga", "Ga", "Ga", "Ga", "As", "As", "As", "As", "As", "As", "Ga", "Ga", "Ga", "Ga", "Ga", "Ga", "Sb", "Sb", "Sb", "Sb", "Sb", "Sb", "Ga", "Ga", "Ga", "Ga", "Ga", "Ga", "As", "As", "As", "As", "As", "As", "Ga", "Ga", "Ga", "Ga", "Ga", "Ga", "Sb", "Sb", "Sb", "Sb", "Sb", "Sb", "Ga", "Ga", "Ga", "Ga", "Ga", "Ga", "Ga", "As", "As", "As", "As", "As", "As", "As", "Cr", "Cr", "Cr", "Cr", "Cr", "Nb", "Cr", "Nb", "Nb", "Nb", "Nb", "Nb", "Cr", "Cr", "Cr", "Cr", "Cr", "Cr", "Nb", "Nb", "Nb", "Nb", "Nb", "Nb", "Cr", "Cr", "Cr", "Cr", "Cr", "Cr", "Cr", "Cr", "Cr", "Cr", "Cr", "Cr", "Nb", "Nb", "Nb", "Cr", "Cr", "Cr", "Nb", "Nb", "Nb", "Cr", "Cr", "Cr", "Cr", "Cr", "Cr", "Cr", "Cr", "Cr", "Nb", "Nb", "Nb", "Cr", "Cr", "Cr", "Nb", "Nb", "Nb", "Cr", "Cr", "Cr", "Cr", "Cr", "Cr", "Cr", "Cr", "Cr"], "cartesian_positions_angstrom": [[4.358, 10.453, -16.915], [4.358, 5.732, -16.944], [4.37, 2.633, -16.946], [7.152, 6.268, -16.913], [5.763, 8.355, -16.913], [1.582, 2.102, -16.905], [0.196, 4.186, -16.908], [2.965, 12.537, -16.888], [7.156, 1.571, -16.871], [1.58, 6.807, -16.845], [7.18, 11.0, -16.805], [1.557, 9.902, -16.767], [3.637, 8.357, -15.793], [5.083, 0.023, -15.772], [6.463, 4.189, -15.771], [2.282, 4.177, -15.754], [7.855, 8.336, -15.724], [0.876, 0.05, -15.699], [4.345, 4.184, -14.587], [5.769, 9.956, -14.542], [5.694, 6.697, -14.543], [3.043, 1.65, -14.532], [0.142, 2.679, -14.508], [2.941, 10.964, -14.493], [0.252, 5.716, -14.495], [5.764, 2.112, -14.459], [2.961, 6.274, -14.433], [7.142, 0.181, -14.303], [1.6, 8.219, -14.163], [0.172, 10.457, -13.949], [3.985, 8.403, -13.427], [4.81, 12.486, -13.378], [7.578, 8.068, -13.344], [6.508, 4.29, -13.325], [1.11, 0.297, -13.3], [2.215, 4.122, -13.302], [6.42, 1.892, -12.03], [2.003, 6.77, -11.981], [6.329, 10.686, -11.96], [2.116, 9.785, -11.957], [6.263, 6.314, -11.728], [2.092, 2.125, -11.7], [4.179, 10.396, -10.323], [0.07, 10.451, -10.309], [4.311, 2.079, -10.299], [4.062, 6.292, -10.281], [0.055, 6.255, -10.215], [8.32, 2.136, -10.186], [4.158, 12.504, -8.714], [4.167, 4.179, -8.699], [8.311, 8.371, -8.675], [0.046, 12.52, -8.67], [4.197, 8.354, -8.659], [0.0, 4.209, -8.592], [6.269, -0.028, -7.332], [6.247, 4.186, -7.274], [6.258, 8.364, -7.269], [2.108, 12.526, -7.285], [2.101, 4.172, -7.266], [2.081, 8.383, -7.31], [6.264, 10.449, -5.906], [6.26, 2.068, -5.922], [6.261, 6.276, -5.899], [2.089, 10.438, -5.906], [2.092, 2.084, -5.897], [2.09, 6.294, -5.915], [0.0, 10.439, -4.326], [8.351, 2.088, -4.326], [0.0, 6.264, -4.326], [4.176, 10.439, -4.326], [4.176, 2.088, -4.326], [4.176, 6.264, -4.326], [0.0, 0.0, -2.748], [8.351, 4.176, -2.748], [8.351, 8.351, -2.748], [4.176, 12.527, -2.748], [4.176, 4.176, -2.748], [4.176, 8.351, -2.748], [6.264, 0.0, -1.374], [6.264, 4.176, -1.374], [6.264, 8.351, -1.374], [2.088, 12.527, -1.374], [2.088, 4.176, -1.374], [2.088, 8.351, -1.374], [6.264, 10.439, 0.0], [6.264, 2.088, 0.0], [6.264, 6.264, 0.0], [2.088, 10.439, 0.0], [2.088, 2.088, 0.0], [2.088, 6.264, 0.0], [0.0, 10.439, 1.579], [8.351, 2.088, 1.579], [0.0, 6.264, 1.579], [4.176, 10.439, 1.579], [4.176, 2.088, 1.579], [4.176, 6.264, 1.579], [0.0, 0.0, 3.158], [8.351, 4.176, 3.158], [8.351, 8.351, 3.158], [4.176, 12.527, 3.158], [4.176, 4.176, 3.158], [4.176, 8.351, 3.158], [6.264, 0.0, 4.531], [6.264, 4.176, 4.531], [6.264, 8.351, 4.531], [2.088, 12.527, 4.531], [2.088, 4.176, 4.531], [2.088, 8.351, 4.531], [6.278, 10.434, 5.847], [6.204, 2.092, 5.892], [6.334, 6.25, 5.882], [2.091, 10.436, 5.952], [2.043, 2.109, 5.934], [2.114, 6.255, 5.985], [4.151, 2.368, 7.501], [4.258, 10.294, 7.51], [8.285, 10.522, 7.506], [8.256, 2.057, 7.522], [8.339, 6.088, 7.567], [4.306, 6.263, 7.533], [4.242, 0.108, 8.782], [7.761, 8.31, 8.961], [7.702, 3.965, 9.303], [8.0, 0.097, 9.327], [4.944, 8.157, 9.328], [4.914, 4.371, 9.347], [2.202, 8.79, 9.536], [2.114, 11.843, 9.804], [2.725, 5.985, 10.768], [5.515, 1.775, 10.776], [1.66, 2.259, 10.778], [7.251, 6.305, 10.887], [4.545, 10.477, 10.92], [8.265, 10.193, 10.968], [6.356, 4.057, 11.547], [3.602, 8.236, 11.703], [0.781, 12.526, 11.756], [2.235, 10.345, 11.805], [7.749, 2.016, 11.807], [6.319, 8.685, 11.826], [4.975, 6.156, 11.863], [0.87, 7.776, 11.89], [3.542, 0.403, 11.88], [6.465, 11.96, 11.885], [0.748, 4.588, 11.901], [3.656, 3.588, 11.894], [5.704, 2.021, 13.167], [2.909, 6.18, 13.174], [1.502, 1.978, 13.175], [7.048, 6.126, 13.237], [4.291, 10.331, 13.26], [0.14, 10.366, 13.287], [7.758, 3.542, 14.244], [4.978, 7.723, 14.274], [4.987, 4.607, 14.259], [2.204, 8.783, 14.288], [2.202, 11.896, 14.28], [7.768, 0.437, 14.283], [3.594, 1.987, 14.298], [6.376, 10.33, 14.322], [0.818, 6.166, 14.313], [7.762, 8.244, 14.32], [4.989, 12.435, 14.311], [2.195, 4.074, 14.304], [1.501, 1.992, 15.528], [4.289, 10.332, 15.558], [7.067, 6.163, 15.543], [5.682, 1.986, 15.52], [0.111, 10.338, 15.56], [2.894, 6.159, 15.536], [0.795, 4.604, 16.716], [3.587, 0.427, 16.716], [6.367, 8.775, 16.737], [6.373, 4.078, 16.704], [0.808, 12.429, 16.719], [3.586, 8.242, 16.734], [3.599, 3.546, 16.708], [6.381, 11.897, 16.731], [0.811, 7.721, 16.737], [7.767, 1.993, 16.709], [2.2, 10.331, 16.734], [4.98, 6.163, 16.718], [5.682, 1.99, 17.912], [0.108, 10.332, 17.945], [2.89, 6.162, 17.936], [1.5, 1.986, 17.915], [4.287, 10.331, 17.942], [7.071, 6.165, 17.941], [4.979, 4.614, 19.114], [7.764, 0.431, 19.131], [2.178, 8.768, 19.164], [2.183, 4.079, 19.124], [4.989, 12.421, 19.126], [7.766, 8.248, 19.176], [7.769, 3.55, 19.133], [2.197, 11.884, 19.122], [4.997, 7.727, 19.156], [3.589, 1.986, 19.107], [6.382, 10.33, 19.158], [0.798, 6.167, 19.162], [1.493, 1.986, 20.302], [4.293, 10.329, 20.33], [7.07, 6.165, 20.355], [5.682, 1.988, 20.3], [0.112, 10.333, 20.358], [2.88, 6.163, 20.329]]}, "structure_relaxed_in_r2scan": {"lattice_angstrom": [[8.351, 0.0, 0.0], [0.0, 12.527, 0.0], [-0.78, -2.205, 38.399]], "species": ["Cr", "Nb", "Nb", "Cr", "Cr", "Cr", "Cr", "Cr", "Nb", "Nb", "Nb", "Nb", "Cr", "Cr", "Cr", "Cr", "Cr", "Cr", "Cr", "Nb", "Nb", "Nb", "Nb", "Nb", "Nb", "Cr", "Cr", "Cr", "Cr", "Nb", "As", "As", "As", "As", "As", "As", "Ga", "Ga", "Ga", "Ga", "Ga", "Ga", "Sb", "Sb", "Sb", "Sb", "Sb", "Sb", "Ga", "Ga", "Ga", "Ga", "Ga", "Ga", "As", "As", "As", "As", "As", "As", "Ga", "Ga", "Ga", "Ga", "Ga", "Ga", "Sb", "Sb", "Sb", "Sb", "Sb", "Sb", "Ga", "Ga", "Ga", "Ga", "Ga", "Ga", "As", "As", "As", "As", "As", "As", "Ga", "Ga", "Ga", "Ga", "Ga", "Ga", "Sb", "Sb", "Sb", "Sb", "Sb", "Sb", "Ga", "Ga", "Ga", "Ga", "Ga", "Ga", "As", "As", "As", "As", "As", "As", "Ga", "Ga", "Ga", "Ga", "Ga", "Ga", "Sb", "Sb", "Sb", "Sb", "Sb", "Sb", "Ga", "Ga", "Ga", "Ga", "Ga", "Ga", "Ga", "As", "As", "As", "As", "As", "As", "As", "Cr", "Cr", "Cr", "Cr", "Cr", "Nb", "Cr", "Nb", "Nb", "Nb", "Nb", "Nb", "Cr", "Cr", "Cr", "Cr", "Cr", "Cr", "Nb", "Nb", "Nb", "Nb", "Nb", "Nb", "Cr", "Cr", "Cr", "Cr", "Cr", "Cr", "Cr", "Cr", "Cr", "Cr", "Cr", "Cr", "Nb", "Nb", "Nb", "Cr", "Cr", "Cr", "Nb", "Nb", "Nb", "Cr", "Cr", "Cr", "Cr", "Cr", "Cr", "Cr", "Cr", "Cr", "Nb", "Nb", "Nb", "Cr", "Cr", "Cr", "Nb", "Nb", "Nb", "Cr", "Cr", "Cr", "Cr", "Cr", "Cr", "Cr", "Cr", "Cr"], "cartesian_positions_angstrom": [[4.362, 10.467, -16.892], [4.362, 5.733, -16.92], [4.392, 2.649, -16.926], [7.15, 6.272, -16.869], [5.775, 8.346, -16.896], [1.608, 2.093, -16.857], [0.209, 4.191, -16.854], [2.964, 12.556, -16.858], [7.157, 1.567, -16.843], [1.592, 6.826, -16.812], [7.198, 11.017, -16.787], [1.553, 9.879, -16.75], [3.655, 8.335, -15.815], [5.065, 0.051, -15.757], [6.498, 4.173, -15.776], [2.289, 4.195, -15.759], [7.907, 8.385, -15.709], [0.817, -0.001, -15.654], [4.357, 4.173, -14.772], [5.758, 9.962, -14.583], [5.746, 6.687, -14.522], [3.007, 1.633, -14.534], [0.164, 2.635, -14.502], [2.946, 10.951, -14.528], [0.287, 5.759, -14.472], [5.816, 2.065, -14.432], [2.953, 6.303, -14.418], [7.142, 0.172, -14.266], [1.628, 8.244, -14.088], [0.164, 10.458, -13.944], [4.03, 8.394, -13.42], [4.776, 12.463, -13.328], [7.588, 8.079, -13.311], [6.522, 4.291, -13.319], [1.114, 0.274, -13.236], [2.262, 4.125, -13.292], [6.514, 1.919, -12.02], [1.899, 6.815, -11.962], [6.334, 10.621, -11.952], [2.094, 9.801, -11.946], [6.082, 6.279, -11.733], [2.222, 2.131, -11.713], [4.182, 10.394, -10.348], [0.062, 10.448, -10.292], [4.411, 2.069, -10.288], [3.931, 6.281, -10.25], [-0.072, 6.249, -10.259], [8.421, 2.135, -10.212], [4.19, 12.487, -8.717], [4.155, 4.166, -8.692], [8.281, 8.351, -8.685], [0.07, 12.525, -8.674], [4.169, 8.362, -8.666], [-0.004, 4.213, -8.616], [6.291, -0.024, -7.328], [6.239, 4.193, -7.284], [6.234, 8.353, -7.27], [2.131, 12.527, -7.285], [2.092, 4.163, -7.272], [2.052, 8.371, -7.316], [6.266, 10.444, -5.908], [6.262, 2.074, -5.927], [6.261, 6.27, -5.899], [2.086, 10.431, -5.91], [2.089, 2.081, -5.9], [2.088, 6.284, -5.919], [0.0, 10.439, -4.326], [8.351, 2.088, -4.326], [0.0, 6.264, -4.326], [4.176, 10.439, -4.326], [4.176, 2.088, -4.326], [4.176, 6.264, -4.326], [0.0, 0.0, -2.748], [8.351, 4.176, -2.748], [8.351, 8.351, -2.748], [4.176, 12.527, -2.748], [4.176, 4.176, -2.748], [4.176, 8.351, -2.748], [6.264, 0.0, -1.374], [6.264, 4.176, -1.374], [6.264, 8.351, -1.374], [2.088, 12.527, -1.374], [2.088, 4.176, -1.374], [2.088, 8.351, -1.374], [6.264, 10.439, 0.0], [6.264, 2.088, 0.0], [6.264, 6.264, 0.0], [2.088, 10.439, 0.0], [2.088, 2.088, 0.0], [2.088, 6.264, 0.0], [0.0, 10.439, 1.579], [8.351, 2.088, 1.579], [0.0, 6.264, 1.579], [4.176, 10.439, 1.579], [4.176, 2.088, 1.579], [4.176, 6.264, 1.579], [0.0, 0.0, 3.158], [8.351, 4.176, 3.158], [8.351, 8.351, 3.158], [4.176, 12.527, 3.158], [4.176, 4.176, 3.158], [4.176, 8.351, 3.158], [6.264, 0.0, 4.531], [6.264, 4.176, 4.531], [6.264, 8.351, 4.531], [2.088, 12.527, 4.531], [2.088, 4.176, 4.531], [2.088, 8.351, 4.531], [6.274, 10.436, 5.854], [6.202, 2.092, 5.906], [6.348, 6.244, 5.891], [2.094, 10.44, 5.959], [2.041, 2.108, 5.927], [2.118, 6.258, 5.984], [4.134, 2.4, 7.508], [4.263, 10.336, 7.544], [8.274, 10.501, 7.538], [8.259, 2.04, 7.524], [8.352, 6.064, 7.582], [4.33, 6.296, 7.546], [4.216, 0.164, 8.802], [7.828, 8.27, 8.979], [7.708, 3.944, 9.284], [7.999, 0.099, 9.327], [4.957, 8.196, 9.319], [4.888, 4.388, 9.337], [2.172, 8.839, 9.614], [2.109, 11.815, 9.78], [2.676, 5.968, 10.729], [5.525, 1.754, 10.762], [1.694, 2.262, 10.737], [7.233, 6.304, 10.886], [4.567, 10.48, 10.952], [8.249, 10.181, 10.982], [6.347, 4.049, 11.502], [3.615, 8.212, 11.678], [0.782, 12.517, 11.73], [2.235, 10.357, 11.785], [7.777, 1.998, 11.794], [6.301, 8.645, 11.833], [4.939, 6.162, 11.84], [0.858, 7.775, 11.912], [3.534, 0.384, 11.887], [6.489, 11.992, 11.927], [0.733, 4.536, 11.912], [3.645, 3.619, 11.904], [5.692, 2.063, 13.17], [2.887, 6.202, 13.16], [1.511, 1.935, 13.166], [7.031, 6.083, 13.244], [4.297, 10.316, 13.298], [0.167, 10.374, 13.311], [7.743, 3.532, 14.238], [4.967, 7.711, 14.268], [4.995, 4.607, 14.246], [2.218, 8.795, 14.294], [2.196, 11.892, 14.303], [7.783, 0.429, 14.278], [3.584, 1.992, 14.28], [6.392, 10.303, 14.327], [0.813, 6.175, 14.299], [7.773, 8.225, 14.302], [4.994, 12.434, 14.288], [2.187, 4.084, 14.262], [1.498, 2.003, 15.494], [4.292, 10.335, 15.536], [7.064, 6.162, 15.513], [5.682, 1.975, 15.476], [0.116, 10.338, 15.543], [2.903, 6.162, 15.507], [0.793, 4.594, 16.69], [3.588, 0.418, 16.697], [6.368, 8.76, 16.716], [6.38, 4.068, 16.696], [0.815, 12.436, 16.728], [3.588, 8.242, 16.744], [3.604, 3.561, 16.678], [6.393, 11.911, 16.709], [0.822, 7.733, 16.727], [7.767, 1.993, 16.703], [2.202, 10.332, 16.746], [4.986, 6.159, 16.716], [5.687, 1.985, 17.895], [0.117, 10.335, 17.925], [2.899, 6.16, 17.923], [1.5, 1.994, 17.895], [4.294, 10.329, 17.929], [7.066, 6.165, 17.923], [4.977, 4.598, 19.108], [7.775, 0.418, 19.139], [2.183, 8.764, 19.177], [2.18, 4.093, 19.084], [5.004, 12.405, 19.097], [7.776, 8.251, 19.151], [7.767, 3.566, 19.135], [2.216, 11.895, 19.128], [5.002, 7.728, 19.155], [3.597, 1.989, 19.073], [6.407, 10.321, 19.124], [0.777, 6.177, 19.129], [1.501, 2.014, 20.271], [4.319, 10.323, 20.322], [7.056, 6.16, 20.37], [5.689, 1.968, 20.271], [0.13, 10.337, 20.375], [2.877, 6.164, 20.316]]}}], "notes_on_the_results": {"notes": ["in cell 2 the two interfaces together are rich in the semiconductor's anions, as the search could choose among a face's endings and add atoms; a real contact with fewer to draw on could have another barrier", "at electron barriers under 0.19 eV the Fermi level is inside r²SCAN's own conduction band, whose electrons may hold the barrier up", "in 1 of its 2 cells the two crystals have mixed, so the interface isn't abrupt: the barrier there is that of the mixed layer found, and not of the contact's own crystal and face, and the interface energy includes the heat of that reaction, as far as this thin cell and short search let it go", "the search could add or remove atoms at the chemical potentials given, as if from a reservoir, and the interface energy includes what that gained; had the two crystals been their only source, with pure elements left over or the alloy's proportions shifted, the same cells would give 0.74 J/m², or less if those elements reacted in turn", "along (001) this ordered alloy is a stack of pure planes, and the search tried only three of each face's four endings, so which parent compound's layer meets the contact, and a surplus of up to a plane, may come from that limit or from only a slight preference"]}, "run_times": ["structure search with the learned potential PET-MAD, 5 runs (188 to 210 atoms): 735 to 1,286 s each on 16 vCPUs (AMD EPYC, Intel Xeon).", "r²SCAN relaxation in our DFT code, 2 runs (200 to 206 atoms): 306 to 316 s each on 60 vCPUs (Intel Xeon).", "r²SCAN single point in our DFT code (200 atoms): 926 s on 60 vCPUs (Intel Xeon).", "r²SCAN single point in our DFT code (206 atoms): 164 s on 60 vCPUs (AMD EPYC)."]}